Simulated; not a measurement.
{"formula": "Tl3Y2BiSe6", "space_group": "C2/m", "property": "electric field gradients and quadrupole couplings", "method": {"name": "r²SCAN+rVV10", "program": "dft", "known_error": "In our tests on 74 crystals, 83 quadrupole couplings of various elements lay typically 10% from the measured ones, and within 25% four times in five, though small ones can be far off."}, "notes": ["The gradients are for atoms at rest. Vzz is the tensor's principal value of largest size. A coupling is the size of eQVzz/h, for the isotope's tabulated quadrupole moment Q (Stone, IAEA, INDC(NDS)-0833, 2021, and for Bi arXiv:2503.19488). A site's number counts its element's sites in the structure's order. The gradients are calculated with harder PAW data than usual, which can change the gradients at elements other than Bi by about a tenth.", "Spin–orbit coupling is left out, which can move the gradients at and beside Tl and Bi. In our tests it moved some heavy elements' by next to nothing, and Bi's in Bi₂Se₃ by over half.", "The remaining notes are on the crystal's structure and ground state.", "Without spin–orbit coupling, the gap in r²SCAN+rVV10 of a compound of Pb, Bi or Po can be far wider than the real one, as it is in PbTe and Bi₂Te₃.", "With spin–orbit coupling a gap in r²SCAN+rVV10 is usually too narrow, so it needn't be nearer the real one than the gap without."], "values": {"sites": {"Tl1": {"Vzz_1e21_V_per_m2": -6.01, "asymmetry": 0.4}, "Tl2": {"Vzz_1e21_V_per_m2": -5.59, "asymmetry": 0.25}, "Y": {"Vzz_1e21_V_per_m2": 0.86, "asymmetry": 0.03}, "Bi": {"Vzz_1e21_V_per_m2": -7.26, "asymmetry": 0.05, "Vzz_axis": "at 56° to its shortest bond (to Se)", "isotope": "209Bi", "quadrupole_coupling_size_MHz": 74.1, "highest_NQR_line_MHz": 12.3}, "Se1": {"Vzz_1e21_V_per_m2": 13.7, "asymmetry": 0.21}, "Se2": {"Vzz_1e21_V_per_m2": 13.7, "asymmetry": 0.19}}}, "structure": {"cell": {"a": 7.239, "b": 12.542, "c": 8.015, "beta": 107.5}, "sites": [["Tl", "2a", 0, 0, 0], ["Tl", "4g", 0, 0.3343, 0], ["Y", "4h", 0, 0.1668, 0.5], ["Bi", "2d", 0, 0.5, 0.5], ["Se", "4i", 0.229, 0, 0.7091], ["Se", "8j", 0.2402, 0.3297, 0.7097]], "relaxed_in": "r²SCAN+rVV10", "starting_structure": "a calculated one from the Alexandria database"}, "ground_state": {"method": "r²SCAN+rVV10", "program": "dft", "energy_above_hull_meV_per_atom": 2, "magnetic_order": "none"}, "notes_on_the_results": {"notes": ["By Löwdin's projections, Bi's p orbital along the axis of Vzz holds 0.76 electrons, and the two across it 0.74 each on average. These counts move charge from anions to cations, so they compare only between sites with like neighbours, and to about 0.03 electron. In our tests an imbalance of under 0.2 electron followed the gradient poorly."]}, "run_times": {"this_property": ["r²SCAN+rVV10 single point with electric field gradients (12 atoms, 5×5×5 k-mesh, 800 eV cutoff): 23 s on 16 vCPUs (AMD EPYC).", "r²SCAN+rVV10 single point (12 atoms, 5×5×5 k-mesh): 11 s on 16 vCPUs (AMD EPYC).", "Together these used 9.1 vCPU-minutes."]}}